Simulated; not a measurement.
{"formula": "YOF", "space_group": "P2_1/c", "property": "point defect", "of": {"defect": "N on O's site"}, "method": {"name": "HSE06 supercell at one k-point, with the atoms held where r²SCAN left them after a search in PBEsol, and corrected for its size", "program": "VASP 6.6.1, with our DFT code for the band gap and the permittivities, and pydefect 0.10.1 for the correction", "known_error": "Only two deep acceptors' levels were checked, which were 0.06 and 0.13 eV deeper than measured."}, "notes": ["Charges from +3 to −1 were calculated, in a supercell of 72 atoms whose images lie 10.2 Å apart. There, at one mean-value k-point, away from Γ, VASP relaxed 19 defect structures with PBEsol, and then, with r²SCAN, the best at each charge that the defect held. A relaxation stops, often at its first step in the second functional, once it is predicted to gain under 4 meV more in the first or 8 meV in the second, and that gain is counted. One that runs out of steps may have up to 50 meV left. The size correction (after Kumagai and Oba) uses a static permittivity of 7.5 to 11.3 by axis.", "Each charge's spin was chosen at a k-point that splits degenerate levels, and in PBEsol unless another came close there, so a higher one may be the true one. Only the nearest neighbours are listed, so longer bonds may be left out.", "The remaining notes are on the crystal's structure and ground state.", "The gap in r²SCAN is typically 20 to 30% too narrow, by our tests."], "caution": "Some of these results are doubtful; see the notes after them.", "structure": {"cell": {"a": 5.607, "b": 5.502, "c": 5.596, "beta": 99.7}, "sites": [["Y", "4e", 0.1953, 0.0245, 0.2863], ["O", "4e", 0.036, 0.7478, 0.51], ["F", "4e", 0.4468, 0.1868, 0.6422]], "relaxed_in": "r²SCAN", "starting_structure": "a calculated one from the Alexandria database"}, "values": {"host_band_gap_eV": 6.66, "stable_charges": [3, 2, 0, -1], "transition_levels": [{"charges": "+3/+2", "above_valence_band_eV": 0.9, "below_conduction_band_eV": 5.76}, {"charges": "+2/0", "above_valence_band_eV": 1.93, "below_conduction_band_eV": 4.73}, {"charges": "0/-1", "above_valence_band_eV": 2.48, "below_conduction_band_eV": 4.18}]}, "ground_state": {"method": "r²SCAN", "program": "our DFT code", "energy_above_hull_meV_per_atom": 6, "magnetic_order": "none"}, "notes_on_the_results": {"notes": ["VASP then ran HSE06 on five of the defect's structures and on the perfect cell, with the atoms held. Those are the states that were stable in r²SCAN or might become so, and the hybrid hasn't tested any other charge. The valence-band top is the perfect cell's highest level, moved by r²SCAN's step from its k-point to the true top, and the gap of 6.7 eV is HSE06's by our DFT code.", "As the Fermi level rises through the gap, the defect's charge goes from +3 to +2, then 0, then −1. (+3/+2) lies 0.90 eV above the valence-band top and 5.76 eV below the conduction-band bottom. (+2/0) lies 1.93 eV above the valence-band top and 4.73 eV below the conduction-band bottom. It takes more than one electron at once (negative U), and there the charge +1 lies 0.50 eV higher. (0/−1) lies 2.48 eV above the valence-band top and 4.18 eV below the conduction-band bottom.", "Counting from the valence-band top, the study from r²SCAN's energies, in the same gap, has (+3/+2) at 0.94 eV; (+2/0) at 1.81 eV; (0/−1) at 2.52 eV.", "At a charge of −1, it has 4 Y at 2.18 to 2.22 Å, where O had 4 Y at 2.23 to 2.28 Å. At a charge of 0, with one unpaired electron and 68% of the atoms' spin on one N, it has 4 Y at 2.27 to 2.33 Å and 2 O at 2.69 to 2.77 Å, where O had 4 Y at 2.23 to 2.28 Å and 2 O at 2.76 to 2.80 Å. At a charge of +2, with one unpaired electron and 85% of the atoms' spin on one N and one O, it has 1 O at 1.39 Å and 2 Y at 2.34 to 2.40 Å, where O had 4 Y at 2.23 to 2.28 Å (of which 2 Y are now 2.51 to 2.62 Å away), and lies 0.4 Å off the site, and one O atom has moved 1.0 Å towards the defect's site. At a charge of +3, with two unpaired electrons and 88% of the atoms' spin on one N and one O, it has 1 O at 1.28 Å, where O had 4 Y at 2.23 to 2.28 Å (of which 4 Y are now 2.50 to 2.79 Å away), and lies 0.5 Å off the site, and one O atom has moved 1.2 Å towards the defect's site.", "At a charge of +3, HSE06 leaves a force of 1.2 eV/Å, net of any in the perfect cell, on an atom, so that state might gain up to some tenths of an eV by relaxing.", "In the study in r²SCAN, the last hole at a charge of +3 is bound hardly more deeply, if at all, than one that traps itself in the perfect crystal, which gains 0.79 eV with its self-interaction avoided. So it may belong or pass to the host, and that charge may not be stable. HSE06 often makes so wide a gap too narrow, by a few tenths of an eV or, in the widest, by over 2 eV, so levels may lie further from one edge or both than is given, and one just inside the true gap may be missed.", "The remaining notes are on the crystal's structure and ground state.", "The crystal lies 6 meV per atom above another structure of this formula, a measured one (COD 2106385) in space group R-3m."]}, "run_times": {"this_property": ["Our DFT code, r²SCAN single point (12 atoms, 60 k-points): 8 s on 4 vCPUs (AMD EPYC).", "Our DFT code, HSE06 single point with band energies (12 atoms, 36 k-points, bands at 5 k-points): 42 s on 16 vCPUs (AMD EPYC).", "Our DFT code, r²SCAN single point with band energies (12 atoms, 126 k-points, bands at 4 k-points): 10 s on 4 vCPUs (AMD EPYC).", "Our DFT code, r²SCAN DFPT Γ-point phonons, permittivity and Born charges with their ground state (12 atoms, 60 k-points, further k-points of its own for the field's response): 19 s on 16 vCPUs (AMD EPYC).", "pydefect, finite-size charge corrections, 25 runs: 2 to 3 s each on 4 vCPUs, summing to 60 s.", "Its runs, timed or not, include those on the perfect crystal, and the semilocal search for the defect's structures."]}}